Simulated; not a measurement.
{"title": "On bare bixbyite Sc₂O₃(111), one Sc atom takes 3 acac", "sort": "removal by an acid", "process": "A model of a step in thermal atomic layer etching. Materials and reagents are varied systematically, so this pair needn't be a known or workable etch.", "surface": "bare bixbyite Sc₂O₃(111). The reacting atom is one of the top Sc atoms, chosen for its low coordination. It starts with 5 O as neighbours.", "notation": "Each energy is that of its equation's right side less the left, so it's negative where energy is released. What isn't in square brackets is a gas. acac is acetylacetonate.", "series": [{"series": "On oxides, a metal atom takes 3 acac", "what_changes": "the surface", "here": "bare bixbyite Sc₂O₃(111)"}, {"series": "On the (111) face of a bixbyite oxide, a metal atom takes 3 acac", "what_changes": "the compound", "here": "Sc₂O₃"}, {"series": "On bare bixbyite Sc₂O₃(111), one Sc atom takes 3 of an anionic ligand", "what_changes": "the ligand", "here": "acac"}, {"series": "On bare bixbyite Sc₂O₃(111), one Sc atom takes one acac after another", "what_changes": "their number", "here": 3}, {"series": "On oxides, a metal atom takes as many acac as its valence", "what_changes": "the surface", "here": "bare bixbyite Sc₂O₃(111)"}], "method": {"slab": "The slab was cut from the crystal, at r²SCAN+rVV10's lattice, as a stoichiometric and nonpolar one whose ending the learned potential PET-MAD chose. Both its sides were relaxed in r²SCAN+rVV10 before its lowest atoms were held. For this record DFT relaxed all but the 34 held atoms of the slab's 120 (Sc₄₈O₇₂), in a periodic cell of 13.88 by 13.88 Å at 60° (1.67 nm²) that is 27.5 Å high.", "dft": "Plane-wave PAW DFT in our DFT code, with a cutoff of 570 eV (around which the plane waves fade out), the Γ point alone, Gaussian smearing of 0.02 eV and a dipole correction. Each gas is one molecule in a box, at the same cutoff. Structures were converged on r²SCAN+rVV10's own forces, to 0.03 eV/Å unless a doubt says otherwise, by our optimiser, in which a learned potential only chooses the next point. Each energy is then a single point with a search for lower electronic states, magnetic ones included. The values in HSE06-D3(BJ), rev-vdW-DF2, RPBE and ωB97M-V are such single points on r²SCAN+rVV10's structures, and not those methods' own minima or saddles. RPBE has no dispersion term, so can put a state that dispersion binds, as it does a large adsorbed molecule, far too high.", "search": "Each changed surface was searched with the potential PET-MAD-S 1.6, learned from r²SCAN without spin, with D3(BJ) added, in 480 to 720 relaxations from random starts, short hot dynamics, ligands placed anew, hops of anions and hops of protons. Only forms in which every ligand is whole and bonded to the reacting atom, and no other metal atom has moved by over 1.6 Å, were counted. Those counts include a deeper search, from new starts and with more moves of anions, for the surface with 2 acac on its Sc atom and 2 H on its O atoms, the surface with 3 acac on its Sc atom and 3 H on its O atoms and the surface without its Sc atom and with 3 H in its place. For the surface with 2 acac on its Sc atom and 2 H on its O atoms, DFT also relaxed a form that was found from another start. For the surface with 3 acac on its Sc atom and 3 H on its O atoms, DFT also relaxed a form that was found from another start. The vacancy was also searched without the limit on moves, which gained 0.1 eV at most. More starts were then made from these states' forms and their relatives' (with other ligands, or more or fewer, on this slab or a like one), and most were first relaxed and ranked with a second learned potential. Such a start led DFT to the given form of [the surface with 2 acac on its Sc atom and 2 H on its O atoms]. This record's counts and times leave out that ranking, and the starts that weren't kept. Molecules' shapes and spins were searched with the learned potential OrbMol-v2. DFT relaxed the lowest one or few of each, and its own lowest is given. A lower form may exist.", "crystal": "The bulk crystal is Sc₂O₃ in the space group Ia-3, relaxed in r²SCAN+rVV10, with a 3×3×3 mesh of k-points."}, "known_errors": ["This sort missed our check against whether acetylacetone etches oxide powders continuously, a little or not at all, which tests only an order. Over 9 cases, the energy of an atom's whole removal from one flat face in r²SCAN+rVV10 put 7 of 20 like pairs (35%) in the measured order, where the mark was 75% and chance gives 50%. So these energies alone don't tell which oxides an acid etches. No other acid was tested. Split afterwards, 4 of 6 pairs of one valence were right, but only 3 of the other 14. The likely reason is that these energies lack the entropy of the gas that is used up, and so favour a metal that takes more ligands.", "A search with twice the effort and another seed led DFT to a form of one of the changed surfaces over 0.1 eV lower in 11 of 46 repeated cases (by up to 1.33 eV). Those repeats were made without any deeper search. On halides, slabs with 1.5 to 2.1 times the atoms changed 12 cases' energies by 0.076 eV on average (2.1% of their mean size), and by at most 0.22. VASP, on the same structures and where it found the same total moments, changed 26 cases' energies by 0.035 eV on average (1.3% of their mean size), and by at most 0.18. A finer k-mesh changed 24 cases' energies by 0.007 eV on average (0.2% of their mean size), and by at most 0.08.", "With two or more ligands on the atom, one search alone can miss a far lower form. ", "Molecules and crystals passed our check of the changes between like cases, against measured or tabulated enthalpies, which include the vibrations that these energies lack. r²SCAN+rVV10's mean errors, with their shares of the enthalpies' mean size, were 0.17 eV (5%) for 19 sublimations of halides, 0.10 eV (9%) for 13 gaseous dimers and adducts, 0.31 eV (33%) for 9 gas reactions that each exchange two to four F for Cl (half of it from InF₃ alone) and 0.33 eV (35%) for 4 reactions that form gaseous acetylacetonates. In the first two groups its values mostly lie above the enthalpies. On r²SCAN+rVV10's structures the four shares were 4, 8, 50 and 52% in HSE06-D3(BJ); 11, 10, 39 and 46% in rev-vdW-DF2; 43, 42, 41 and 53% in RPBE; 4, 5, 35 and 24% in ωB97M-V.", "Energies are electronic ones, extrapolated to no smearing, with no zero-point, thermal or entropy terms and no spin–orbit coupling. They hold for this slab and coverage, and the slab's size wasn't varied for this case.", "These are differences between minima. No barrier was calculated, nor any decomposition of the ligands, and each gas is the one written molecule, though some would condense or form larger ones."], "doubts": ["Some of these results are doubtful; see the notes after them."], "values": [{"quantity": "energy to take up the last ligand from its acid", "definition": "[the surface with 2 acac on its Sc atom and 2 H on its O atoms] + Hacac → [the surface with 3 acac on its Sc atom and 3 H on its O atoms]", "eV": {"r²SCAN+rVV10": -1.26, "HSE06-D3(BJ)": -1.35, "rev-vdW-DF2": -1.07, "RPBE": -0.08, "ωB97M-V": -1.31}, "agreement": "The 4 methods with dispersion agree on the sign, and span 0.28 eV, or 22% of r²SCAN+rVV10's value. RPBE, without dispersion, has the same sign as r²SCAN+rVV10."}, {"quantity": "energy for the atom to leave with its ligands", "definition": "[the surface with 3 acac on its Sc atom and 3 H on its O atoms] → [the surface without its Sc atom and with 3 H in its place] + Sc(acac)₃", "eV": {"r²SCAN+rVV10": 4.16, "HSE06-D3(BJ)": 4.62, "rev-vdW-DF2": 3.46, "RPBE": 0.05, "ωB97M-V": 4.48}, "agreement": "The 4 methods with dispersion agree on the sign, and span 1.16 eV, or 28% of r²SCAN+rVV10's value. RPBE, without dispersion, has the same sign as r²SCAN+rVV10."}, {"quantity": "energy of the whole removal from this site", "definition": "[the starting surface] + 3 Hacac → [the surface without its Sc atom and with 3 H in its place] + Sc(acac)₃", "eV": {"r²SCAN+rVV10": -1.5, "HSE06-D3(BJ)": -1.27, "rev-vdW-DF2": -1.27, "RPBE": -1.13, "ωB97M-V": -1.6}, "agreement": "The 4 methods with dispersion agree on the sign, and span 0.33 eV, or 22% of r²SCAN+rVV10's value. RPBE, without dispersion, has the same sign as r²SCAN+rVV10."}, {"quantity": "energy of the whole removal from the bulk crystal", "definition": "[one Sc atom's share of the bulk crystal] + 3 Hacac → Sc(acac)₃ + 1.5 H₂O", "eV": {"r²SCAN+rVV10": -0.13, "HSE06-D3(BJ)": 0.06, "rev-vdW-DF2": -0.1, "RPBE": -0.45, "ωB97M-V": -0.27}, "agreement": "The 4 methods with dispersion disagree on the sign, and span 0.33 eV, at least twice the size of r²SCAN+rVV10's value. RPBE, without dispersion, has the same sign as r²SCAN+rVV10."}], "notes": ["In the search for the surface with 2 acac on its Sc atom and 2 H on its O atoms, the learned potential met a form 0.55 eV below the given one, in which a ligand was no longer bonded to the reacting atom, and which DFT didn't calculate. That form was passed over, so the state may be metastable.", "With 2 acac, 1 of the surface's own O has changed site. That state's energy includes this, on which the methods can differ much.", "With 2 acac, a ligand is mainly bonded to a neighbouring Sc atom.", "In the search for the surface with 3 acac on its Sc atom and 3 H on its O atoms, the learned potential met a form 1.35 eV below the given one, in which a ligand was no longer bonded to the reacting atom, and which DFT didn't calculate. That form was passed over, so the state may be metastable.", "With 3 acac, the Sc atom has moved 2.3 Å from its site, and is already partly removed."], "states": {"about": "All of these are r²SCAN+rVV10's, unless a key names another method. An atom's number is its place in the cell, and a bonded neighbour is any atom within about 1.3 times the sum of the covalent radii. A slab's gap and edges are those of the whole thin slab at its k-points, surface states and underside included, so they aren't the material's own. Where a molecule has no bound empty level, its LUMO is a state of its box. The dipole is the whole cell's, and is positive where its positive end is on top. Numbers differ from state to state. Positions are those of the reacting atom, its ligands and their bonded neighbours, or of the atoms around a vacancy, with the vacuum along +z.", "each": [{"state": "the starting surface", "formula": "Sc₄₈O₇₂", "bonded_neighbours_Å": {"Sc23": "O100 2.03, O74 2.04, O104 2.08, O101 2.09, O83 2.23"}, "bonds_that_tie_it_to_the_surface_Å": {"Sc23": [2.03, 2.04, 2.08, 2.09, 2.23]}, "bader_charges_e": {"Sc23": 2.08}, "gap_eV": {"r²SCAN+rVV10": 4.13, "HSE06-D3(BJ)": 5.11}, "band_edges_from_the_vacuum_eV": {"r²SCAN+rVV10": {"highest_filled": -6.4, "lowest_empty": -2.27}, "HSE06-D3(BJ)": {"highest_filled": -7.08, "lowest_empty": -1.97}}, "dipole_e_Å": 0.0, "positions_Å": "Sc23 18.87 11.12 12.78; O74 19.23 11.01 10.78; O83 17.01 12.08 12.01; O100 17.41 9.79 13.26; O101 19.23 13.15 13.15; O104 20.63 10.08 13.15"}, {"state": "the surface with 2 acac on its Sc atom and 2 H on its O atoms", "formula": "Sc₄₈C₁₀H₁₆O₇₆", "other_starts_relaxed_by_dft_lie_higher_by_eV": [0.15, 0.31, 0.37, 0.43, 1.01], "bonded_neighbours_Å": {"Sc23": "O100 2.03, O83 2.05, O101 2.05, O74 2.09, O137 2.21, O129 2.60", "H121": "O104 0.96", "H122": "O99 0.96"}, "bonds_that_tie_it_to_the_surface_Å": {"Sc23": [2.03, 2.05, 2.05, 2.09]}, "ligands'_bonds_to_metal_atoms_Å": ["acac: O123–Sc37 2.18, O129–Sc23 2.60, O129–Sc37 2.53, O129–Sc43 2.31", "acac: O137–Sc23 2.21, O143–Sc27 2.11"], "rise_from_its_starting_place_Å": 0.11, "bader_charges_e": {"Sc23": 2.09, "O123": -1.29, "O129": -1.32, "O137": -1.27, "O143": -1.27, "sum over the ligands": -1.61}, "gap_eV": {"r²SCAN+rVV10": 2.76, "HSE06-D3(BJ)": 3.74}, "dipole_e_Å": 0.94}, {"state": "the surface with 3 acac on its Sc atom and 3 H on its O atoms", "formula": "Sc₄₈C₁₅H₂₄O₇₈", "other_starts_relaxed_by_dft_lie_higher_by_eV": [0.71, 0.84, 0.91, 1.19, 1.21, 1.23], "bonded_neighbours_Å": {"Sc23": "O100 1.94, O104 2.10, O124 2.13, O152 2.15, O105 2.17, O144 2.30", "H121": "O101 0.97", "H122": "O74 1.00", "H123": "O97 0.96"}, "bonds_that_tie_it_to_the_surface_Å": {"Sc23": [1.94, 2.1, 2.17]}, "ligands'_bonds_to_metal_atoms_Å": ["acac: O124–Sc23 2.13, O130–Sc22 2.12", "acac: O138–Sc31 2.32, O138–Sc42 2.66, O144–Sc23 2.30, O144–Sc37 2.29", "acac: O152–Sc23 2.15, O158–Sc41 2.10"], "rise_from_its_starting_place_Å": 1.49, "bader_charges_e": {"Sc23": 2.12, "O124": -1.29, "O130": -1.29, "O138": -1.3, "O144": -1.29, "O152": -1.27, "O158": -1.28, "sum over the ligands": -2.43}, "gap_eV": {"r²SCAN+rVV10": 3.25, "HSE06-D3(BJ)": 4.08}, "band_edges_from_the_vacuum_eV": {"r²SCAN+rVV10": {"highest_filled": -5.3, "lowest_empty": -2.05}, "HSE06-D3(BJ)": {"highest_filled": -5.74, "lowest_empty": -1.66}}, "dipole_e_Å": 0.81, "positions_Å": "Sc22 15.71 10.80 12.83; Sc23 18.96 9.34 14.28; Sc31 22.89 4.94 12.42; Sc37 20.97 7.93 12.64; Sc41 19.04 5.40 12.46; Sc42 24.59 8.17 12.75; O74 19.31 10.98 10.82; O97 13.79 9.90 13.72; O100 17.25 9.61 13.42; O101 19.23 13.38 13.19; O104 20.54 10.05 13.09; O105 18.99 7.61 12.97; H121 19.20 12.42 13.07; H122 19.62 10.68 11.72; H123 13.72 9.98 14.67; O124 18.59 11.12 15.39; C125 18.54 12.33 15.73; C126 19.83 12.95 16.21; C127 17.38 13.13 15.78; C128 16.07 12.86 15.36; C129 15.00 13.88 15.71; O130 15.69 11.88 14.65; H131 19.82 14.04 16.11; H132 19.98 12.70 17.26; H133 20.66 12.53 15.64; H134 17.52 14.09 16.26; H135 15.23 14.45 16.61; H136 14.90 14.59 14.88; H137 14.04 13.36 15.83; O138 22.95 6.56 14.09; C139 23.19 6.48 15.35; C140 24.27 5.56 15.82; C141 22.51 7.25 16.30; C142 21.41 8.08 16.06; C143 20.78 8.80 17.20; O144 20.89 8.26 14.91; H145 24.17 4.58 15.33; H146 25.23 5.96 15.47; H147 24.28 5.45 16.90; H148 22.83 7.15 17.33; H149 20.69 9.87 16.96; H150 21.33 8.69 18.13; H151 19.76 8.43 17.34; O152 18.18 7.87 15.64; C153 17.16 7.27 16.06; C154 16.05 8.11 16.62; C155 17.01 5.86 16.08; C156 17.73 4.92 15.35; C157 17.31 3.46 15.47; O158 18.66 5.16 14.51; H159 16.35 8.50 17.60; H160 15.91 8.97 15.96; H161 15.11 7.56 16.72; H162 16.16 5.48 16.63; H163 16.51 3.25 14.75; H164 16.91 3.21 16.45; H165 18.16 2.81 15.24"}, {"state": "Hacac", "formula": "C₅H₈O₂", "bonded_neighbours_Å": {"H1": "O8 1.03"}, "bader_charges_e": {"H1": 0.65, "O8": -1.2}}, {"state": "the surface without its Sc atom and with 3 H in its place", "formula": "Sc₄₇H₃O₇₂", "other_starts_relaxed_by_dft_lie_higher_by_eV": [0.06, 0.16], "bonded_neighbours_Å": {"H120": "O99 0.96", "H121": "O100 0.97", "H122": "O103 0.96", "O73": "Sc43 2.01, Sc21 2.04, Sc27 2.10", "O100": "H121 0.97, Sc32 2.12, Sc26 2.12", "O82": "Sc26 2.05, Sc27 2.06, Sc22 2.06", "O99": "H120 0.96, Sc22 2.09, Sc20 2.14", "O103": "H122 0.96, Sc42 2.11, Sc36 2.13"}, "gap_eV": {"r²SCAN+rVV10": 4.08, "HSE06-D3(BJ)": 5.05}, "dipole_e_Å": 0.23, "positions_Å": "O73 19.26 11.00 10.71; O82 16.88 12.12 12.04; O99 17.07 9.59 13.70; O100 19.22 13.31 13.21; O103 20.94 9.84 13.58; H120 17.29 9.48 14.62; H121 19.14 12.40 12.90; H122 20.18 10.25 14.00"}, {"state": "Sc(acac)₃", "formula": "ScC₁₅H₂₁O₆", "bonded_neighbours_Å": {"Sc1": "O22 2.09, O36 2.09, O8 2.09, O16 2.09, O30 2.09, O2 2.09"}, "bader_charges_e": {"Sc1": 2.18, "O2": -1.25, "O8": -1.25, "O16": -1.25, "O22": -1.25, "O30": -1.25, "O36": -1.25}, "homo_lumo_gap_eV": {"r²SCAN+rVV10": 3.45, "HSE06-D3(BJ)": 4.29}, "positions_Å": "Sc1 10.48 11.32 11.31; O2 11.36 11.69 13.17; C3 11.29 12.66 14.00; C4 12.12 12.52 15.24; C5 10.50 13.80 13.81; C6 9.71 14.00 12.67; C7 8.89 15.26 12.55; O8 9.62 13.19 11.70; H9 11.83 11.60 15.76; H10 12.01 13.37 15.91; H11 13.17 12.40 14.96; H12 10.51 14.56 14.57; H13 9.17 15.78 11.64; H14 9.01 15.92 13.41; H15 7.84 14.98 12.44; O16 9.72 11.31 9.37; C17 10.20 11.63 8.24; C18 9.28 11.47 7.07; C19 11.50 12.10 8.05; C20 12.42 12.29 9.09; C21 13.80 12.80 8.79; O22 12.16 12.05 10.31; H23 8.39 12.08 7.23; H24 8.94 10.43 7.02; H25 9.74 11.74 6.12; H26 11.81 12.34 7.04; H27 13.95 12.99 7.73; H28 14.53 12.07 9.14; H29 13.97 13.72 9.35; O30 11.24 9.38 11.28; C31 10.75 8.25 11.60; C32 11.66 7.07 11.43; C33 9.45 8.06 12.09; C34 8.55 9.11 12.29; C35 7.17 8.82 12.81; O36 8.80 10.33 12.05; H37 12.56 7.22 12.02; H38 11.19 6.13 11.71; H39 11.98 7.01 10.38; H40 9.14 7.06 12.33; H41 7.01 7.76 13.01; H42 7.01 9.38 13.73; H43 6.43 9.18 12.09"}, {"state": "H₂O", "formula": "H₂O", "bonded_neighbours_Å": {"H1": "O2 0.96"}, "bader_charges_e": {"H1": 0.57, "O2": -1.14}}]}, "notes_on_the_results": {"doubts": ["In the surface with 3 acac on its Sc atom and 3 H on its O atoms the ligands come within 2.7 Å of their periodic images, so its energy is that of a crowded layer."]}, "run_times": ["r²SCAN+rVV10 relaxation in our DFT code, with the learned potential PET-MAD choosing the steps, 20 runs (120 to 165 atoms): 40 to 555 s each on 16 vCPUs (AMD EPYC, AMD EPYC 9755, Intel Xeon).", "r²SCAN+rVV10 single point in our DFT code, with a search for lower electronic states, 20 runs (120 to 165 atoms): 89 to 581 s each on 16 vCPUs (AMD EPYC, AMD EPYC 9755, Intel Xeon, Intel Xeon 6975P-C).", "search for low forms with the learned potential PET-MAD and D3(BJ), 9 runs (122 to 165 atoms): 1,750 to 9,245 s each on 16 vCPUs (AMD EPYC, Intel Xeon).", "search for low forms with the learned potential PET-MAD and D3(BJ) (120 atoms): 2,030 s on 32 vCPUs (Intel Xeon).", "rev-vdW-DF2 single point in our DFT code, with a search for lower electronic states, 5 runs (120 to 165 atoms): 44 to 176 s each on 16 vCPUs (AMD EPYC, AMD EPYC 9755, Intel Xeon).", "RPBE single point in our DFT code, with a search for lower electronic states, 5 runs (120 to 165 atoms): 34 to 137 s each on 16 vCPUs (AMD EPYC, AMD EPYC 9755).", "HSE06-D3(BJ) single point in our DFT code, with a search for lower electronic states (120 atoms): 22 s on one H200.", "ωB97M-V single point in our DFT code, with a search for lower electronic states, 3 runs (120 to 122 atoms): 44 to 60 s each on one H200.", "HSE06-D3(BJ) single point in our DFT code, with a search for lower electronic states, 4 runs (122 to 165 atoms): 22 to 31 s each on one H100.", "ωB97M-V single point in our DFT code, with a search for lower electronic states, 2 runs (150 to 165 atoms): 54 to 75 s each on one H100.", "search for a molecule's low forms with the learned potential OrbMol-v2, 3 runs (3 to 43 atoms): 8 to 397 s each on 8 vCPUs (AMD EPYC).", "r²SCAN+rVV10 relaxation of a molecule in our DFT code, with the learned potential OrbMol-v2 choosing the steps, 3 runs (3 to 43 atoms): 14 to 468 s each on 16 vCPUs (AMD EPYC).", "r²SCAN+rVV10 single point of a molecule in our DFT code, with a search for lower electronic states, 2 runs (3 to 15 atoms): 32 to 48 s each on 8 vCPUs (AMD EPYC).", "rev-vdW-DF2 single point of a molecule in our DFT code, with a search for lower electronic states, 2 runs (3 to 15 atoms): 18 to 30 s each on 8 vCPUs (AMD EPYC).", "RPBE single point of a molecule in our DFT code, with a search for lower electronic states, 2 runs (3 to 15 atoms): 11 to 18 s each on 8 vCPUs (AMD EPYC).", "HSE06-D3(BJ) single point of a molecule in our DFT code, with a search for lower electronic states (15 atoms): 13 s on one H200.", "ωB97M-V single point of a molecule in our DFT code, with a search for lower electronic states (15 atoms): 21 s on one H200.", "r²SCAN+rVV10 single point of a molecule in our DFT code, with a search for lower electronic states (43 atoms): 109 s on 16 vCPUs (AMD EPYC).", "rev-vdW-DF2 single point of a molecule in our DFT code, with a search for lower electronic states (43 atoms): 63 s on 16 vCPUs (AMD EPYC).", "RPBE single point of a molecule in our DFT code, with a search for lower electronic states (43 atoms): 25 s on 16 vCPUs (AMD EPYC).", "HSE06-D3(BJ) single point of a molecule in our DFT code, with a search for lower electronic states (43 atoms): 17 s on one H100.", "ωB97M-V single point of a molecule in our DFT code, with a search for lower electronic states (43 atoms): 60 s on one H100.", "HSE06-D3(BJ) single point of a molecule in our DFT code, with a search for lower electronic states (3 atoms): 20 s on 8 vCPUs (AMD EPYC).", "ωB97M-V single point of a molecule in our DFT code, with a search for lower electronic states (3 atoms): 66 s on 8 vCPUs (AMD EPYC).", "r²SCAN+rVV10 single point of the bulk crystal in our DFT code, with a search for lower electronic states (40 atoms): 22 s on 16 vCPUs (AMD EPYC).", "rev-vdW-DF2 single point of the bulk crystal in our DFT code, with a search for lower electronic states (40 atoms): 17 s on 16 vCPUs (AMD EPYC).", "RPBE single point of the bulk crystal in our DFT code, with a search for lower electronic states (40 atoms): 10 s on 16 vCPUs (AMD EPYC).", "HSE06-D3(BJ) single point of the bulk crystal in our DFT code, with a search for lower electronic states (40 atoms): 30 s on one H200.", "ωB97M-V single point of the bulk crystal in our DFT code, with a search for lower electronic states (40 atoms): 59 s on one H100."]}